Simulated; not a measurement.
{"material": "amorphous Hf₀.₆Pr₀.₄O₁.₃₁N₀.₃₃ on monolayer MoSe₂", "family": "amorphous insulators on monolayer channels", "design": {"channel": "MoSe2", "host": "Hf", "guest": "Pr", "share": 0.4, "nitrogen": 0.2}, "what": "one cell of amorphous Hf₀.₆Pr₀.₄O₁.₃₁N₀.₃₃", "formula": "Hf23Pr15N13O49", "method": "Quenched from the melt with the learned potential PET-MAD, which also gave the vibrations, and relaxed with its cell in r²SCAN (our DFT code). The gap with vibrations is from one snapshot, so its difference from the gap at rest is noisy. A gap is at Γ. It passes over one filled level for every 20 anions, and up to as many empty ones that are spread over fewer than ten atoms. The optical permittivity is from r²SCAN in VASP.", "check_against_measurements": {"summary": "This method failed its check, against 20 barriers for holes by photoemission on MoS₂ and WS₂ of one or more layers. A change of insulator was 1.31 eV off (root mean square), where 0.5 was allowed and predicting no change gives 1.28. The values were 1.0 eV off, and the worst, one each of TiO₂ and ZnO, 2.5 eV. Three changes of channel on silica were 0.95 eV off, against 0.57. Six conduction edges by internal photoemission were from 0.4 eV too low to 1.4 eV too high. These figures are from before hydrogen was tethered to the anions in the melt. The channel's gap, which the barrier for electrons subtracts, is unchecked, as are the density, the permittivity and the bonds.", "properties": {}}, "known_limit": "Where our DFT code holds a lanthanide's 4f shell in the core, it uses pslibrary's PAW files with an added f projector. That projector was set by agreement with VASP, so a repeat in VASP isn't wholly independent.", "caveats": ["The learned potential treated Pr as La. DFT has Pr with its 4f shell in the core, so the edges leave out any 4f levels.", "By our own rule, a cell is partly crystallised if its cations' strongest Bragg peak is over half a perfect crystal's. Glassy ones have 0.15 to 0.4 of it, and some lie between.", "The hybrid's gaps of these glasses can miss those of real films by about 2 eV either way. Silica's is 9.9 eV against a measured 8.9 (Afanas'ev and Stesmans, 2000)."], "quench_ps": 13.8, "partly_crystallised": false, "density_g_cm3": 8.061, "optical_permittivity_zz": 4.535, "gap_ev": {"r2scan": 3.44, "hse06": 4.251, "dielectric_dependent_pbe0": 4.754, "dielectric_dependent_pbe0_with_vibrations": 4.492}, "cations": {"Hf": {"anions_around": 5.696, "median_bond_angstrom": 2.11}, "Pr": {"anions_around": 7.133, "median_bond_angstrom": 2.502}}, "largest_force_left_ev_angstrom": 0.049, "structure_from_learned_potential": {"lattice_angstrom": [[11.465, 0.0, 0.0], [0.0, 11.465, 0.0], [0.0, 0.0, 11.465]], "sites_fractional": [["O", 0.6387, 0.8072, 0.1617], ["Pr", 0.4444, 0.4775, 0.8507], ["N", 0.3013, 0.8392, 0.5909], ["O", 0.7143, 0.0496, 0.8039], ["Hf", 0.5373, 0.7291, 0.0089], ["Pr", 0.2219, 0.7171, 0.0136], ["N", 0.8611, 0.1691, 0.4731], ["Hf", 0.6959, 0.6871, 0.7603], ["O", 0.0453, 0.7458, 0.6527], ["O", 0.4482, 0.1127, 0.1607], ["Hf", 0.997, 0.7795, 0.1955], ["N", 0.6385, 0.9985, 0.3398], ["O", 0.1343, 0.2848, 0.0327], ["O", 0.8013, 0.3987, 0.3568], ["N", 0.6104, 0.5989, 0.9064], ["Hf", 0.8787, 0.2583, 0.0935], ["Hf", 0.693, 0.1383, 0.4353], ["Hf", 0.282, 0.9812, 0.1483], ["N", 0.7307, 0.5068, 0.1474], ["Hf", 0.9011, 0.5258, 0.2304], ["O", 0.8024, 0.3135, 0.7108], ["O", 0.8292, 0.5702, 0.8269], ["Pr", 0.6251, 0.2488, 0.733], ["Hf", 0.5623, 0.2124, 0.0561], ["N", 0.9872, 0.3778, 0.1763], ["O", 0.3973, 0.6968, 0.9119], ["O", 0.9962, 0.5079, 0.3801], ["O", 0.4366, 0.9536, 0.7859], ["O", 0.3638, 0.1183, 0.5109], ["Pr", 0.9996, 0.0396, 0.3716], ["Pr", 0.1983, 0.215, 0.6047], ["N", 0.0228, 0.6115, 0.119], ["Hf", 0.7527, 0.8546, 0.3476], ["N", 0.0827, 0.2834, 0.4036], ["N", 0.8999, 0.3848, 0.9575], ["N", 0.5068, 0.1541, 0.9001], ["O", 0.6314, 0.0376, 0.058], ["O", 0.3712, 0.6011, 0.6988], ["O", 0.206, 0.787, 0.8176], ["Pr", 0.8553, 0.9961, 0.6626], ["Hf", 0.0662, 0.451, 0.0226], ["Hf", 0.3776, 0.7759, 0.7417], ["Hf", 0.3658, 0.4864, 0.1817], ["O", 0.8748, 0.918, 0.2297], ["O", 0.3913, 0.9309, 0.2994], ["O", 0.0747, 0.528, 0.8546], ["Pr", 0.8212, 0.9535, 0.0306], ["O", 0.0055, 0.9503, 0.7919], ["Hf", 0.6434, 0.6453, 0.2511], ["Pr", 0.9753, 0.7324, 0.8457], ["O", 0.2139, 0.0516, 0.7408], ["O", 0.6104, 0.7468, 0.394], ["O", 0.4925, 0.6229, 0.1443], ["O", 0.8848, 0.1312, 0.9728], ["O", 0.8392, 0.8843, 0.4889], ["O", 0.2514, 0.0596, 0.9896], ["O", 0.7234, 0.6139, 0.6049], ["Pr", 0.2414, 0.7719, 0.3803], ["Hf", 0.9314, 0.4036, 0.7721], ["O", 0.653, 0.8324, 0.9217], ["O", 0.1561, 0.6194, 0.4835], ["O", 0.3166, 0.2603, 0.7779], ["Hf", 0.6533, 0.3799, 0.2655], ["O", 0.9741, 0.8322, 0.0245], ["O", 0.9773, 0.1441, 0.1892], ["Pr", 0.9311, 0.6709, 0.5013], ["O", 0.6264, 0.0884, 0.5829], ["Hf", 0.5814, 0.9897, 0.8833], ["Pr", 0.5407, 0.5759, 0.5465], ["O", 0.0497, 0.2736, 0.7517], ["Pr", 0.471, 0.9547, 0.5233], ["O", 0.5864, 0.2663, 0.3859], ["O", 0.565, 0.5124, 0.3424], ["O", 0.2522, 0.4098, 0.5373], ["Pr", 0.1758, 0.5601, 0.6662], ["O", 0.2675, 0.5111, 0.0411], ["N", 0.8264, 0.6888, 0.2911], ["Hf", 0.1757, 0.4615, 0.3916], ["O", 0.9754, 0.4583, 0.6035], ["Pr", 0.386, 0.2097, 0.334], ["O", 0.2106, 0.103, 0.2543], ["O", 0.5476, 0.7597, 0.6821], ["O", 0.6255, 0.3499, 0.9417], ["O", 0.2902, 0.5874, 0.3007], ["O", 0.044, 0.8034, 0.3673], ["Hf", 0.5373, 0.9555, 0.1974], ["Hf", 0.7365, 0.4827, 0.9666], ["Pr", 0.0698, 0.1342, 0.8951], ["Hf", 0.1435, 0.9008, 0.6725], ["O", 0.4262, 0.8809, 0.0649], ["Hf", 0.1184, 0.2572, 0.2158], ["O", 0.497, 0.3523, 0.1593], ["O", 0.069, 0.0108, 0.5579], ["N", 0.1752, 0.844, 0.1707], ["O", 0.5434, 0.4306, 0.691], ["O", 0.7138, 0.2445, 0.1558], ["Hf", 0.343, 0.1061, 0.8479], ["O", 0.8156, 0.8082, 0.7492], ["Hf", 0.9293, 0.3416, 0.4669], ["N", 0.2653, 0.3612, 0.2608]]}, "structure_after_r2scan": {"lattice_angstrom": [[11.789, -0.148, 0.432], [-0.148, 11.248, -0.026], [0.432, -0.026, 11.179]], "sites_fractional": [["O", 0.6396, 0.8118, 0.155], ["Pr", 0.4335, 0.4678, 0.8401], ["N", 0.308, 0.8222, 0.5869], ["O", 0.7091, 0.0541, 0.7851], ["Hf", 0.53, 0.7249, 0.0164], ["Pr", 0.2315, 0.7182, 0.0323], ["N", 0.8495, 0.1396, 0.492], ["Hf", 0.7076, 0.7016, 0.7804], ["O", 0.0553, 0.7381, 0.6528], ["O", 0.4483, 0.1158, 0.1744], ["Hf", 0.9924, 0.8008, 0.1926], ["N", 0.6342, 0.9994, 0.3498], ["O", 0.1349, 0.2848, 0.0159], ["O", 0.766, 0.3296, 0.3812], ["N", 0.6158, 0.5965, 0.9141], ["Hf", 0.8757, 0.2493, 0.0883], ["Hf", 0.6855, 0.1523, 0.4331], ["Hf", 0.2925, 0.9945, 0.1519], ["N", 0.7435, 0.5054, 0.156], ["Hf", 0.9045, 0.5355, 0.2255], ["O", 0.8306, 0.3407, 0.6646], ["O", 0.8363, 0.5859, 0.841], ["Pr", 0.6518, 0.2598, 0.7318], ["Hf", 0.5611, 0.2164, 0.0553], ["N", 0.9835, 0.3789, 0.1716], ["O", 0.4025, 0.6915, 0.9126], ["O", 0.9503, 0.493, 0.3952], ["O", 0.4337, 0.9617, 0.7724], ["O", 0.3339, 0.1211, 0.5116], ["Pr", 0.0047, 0.045, 0.3718], ["Pr", 0.1808, 0.2137, 0.6167], ["N", 0.0252, 0.6241, 0.1014], ["Hf", 0.7556, 0.8628, 0.3675], ["N", 0.0574, 0.2643, 0.3987], ["N", 0.9018, 0.3781, 0.9525], ["N", 0.5032, 0.1663, 0.8938], ["O", 0.6211, 0.0404, 0.0483], ["O", 0.3802, 0.5946, 0.6905], ["O", 0.2116, 0.7742, 0.8205], ["Pr", 0.879, 0.0021, 0.6742], ["Hf", 0.0677, 0.4479, 0.0109], ["Hf", 0.3849, 0.7741, 0.7433], ["Hf", 0.3555, 0.4941, 0.1643], ["O", 0.8706, 0.9305, 0.2376], ["O", 0.3894, 0.9292, 0.3118], ["O", 0.078, 0.5082, 0.8318], ["Pr", 0.7932, 0.9286, 0.017], ["O", 0.0225, 0.9359, 0.7928], ["Hf", 0.6514, 0.6492, 0.2517], ["Pr", 0.9891, 0.7271, 0.8601], ["O", 0.2187, 0.0499, 0.7516], ["O", 0.6167, 0.7492, 0.4017], ["O", 0.508, 0.6113, 0.1561], ["O", 0.8726, 0.1125, 0.9736], ["O", 0.8381, 0.8749, 0.5111], ["O", 0.2638, 0.073, 0.9952], ["O", 0.7493, 0.6347, 0.6157], ["Pr", 0.2339, 0.7795, 0.3673], ["Hf", 0.9592, 0.3747, 0.7683], ["O", 0.6314, 0.8381, 0.9134], ["O", 0.1484, 0.6082, 0.4577], ["O", 0.3126, 0.2849, 0.7788], ["Hf", 0.6428, 0.3741, 0.2715], ["O", 0.9783, 0.8644, 0.0228], ["O", 0.9916, 0.1367, 0.1654], ["Pr", 0.9329, 0.6783, 0.5034], ["O", 0.5937, 0.1254, 0.5816], ["Hf", 0.5712, 0.9977, 0.8695], ["Pr", 0.5671, 0.5902, 0.5592], ["O", 0.021, 0.2147, 0.7671], ["Pr", 0.4558, 0.9747, 0.5195], ["O", 0.5564, 0.2514, 0.3712], ["O", 0.5834, 0.5157, 0.3604], ["O", 0.2607, 0.388, 0.5124], ["Pr", 0.1897, 0.5753, 0.6525], ["O", 0.2739, 0.4999, 0.0168], ["N", 0.8307, 0.6989, 0.2911], ["Hf", 0.1401, 0.4336, 0.4099], ["O", 0.0425, 0.4146, 0.6], ["Pr", 0.364, 0.2379, 0.346], ["O", 0.2124, 0.1181, 0.2574], ["O", 0.5571, 0.757, 0.6971], ["O", 0.646, 0.3433, 0.9358], ["O", 0.2906, 0.6447, 0.2203], ["O", 0.0386, 0.815, 0.3671], ["Hf", 0.5368, 0.9596, 0.2068], ["Hf", 0.7423, 0.4863, 0.968], ["Pr", 0.0679, 0.0753, 0.9352], ["Hf", 0.1559, 0.898, 0.6709], ["O", 0.4244, 0.8783, 0.0745], ["Hf", 0.1159, 0.2585, 0.1996], ["O", 0.4919, 0.3593, 0.1601], ["O", 0.0833, 0.0073, 0.5576], ["N", 0.1679, 0.8694, 0.1691], ["O", 0.5586, 0.4253, 0.6851], ["O", 0.7095, 0.2435, 0.1493], ["Hf", 0.3435, 0.1274, 0.8404], ["O", 0.8268, 0.8267, 0.8085], ["Hf", 0.9038, 0.3185, 0.4851], ["N", 0.2424, 0.3851, 0.2583]]}, "run_times": ["r²SCAN and HSE06 on the channel in our DFT code, 2 runs (3 to 12 atoms): 10 to 58 s each on 16 vCPUs (AMD EPYC).", "melt, quench and vibrations of the glass with PET-MAD, 6 runs (100 atoms): 880 to 1,924 s each on 4 vCPUs (AMD EPYC, Intel Xeon).", "r²SCAN relaxation of the glass in our DFT code, 6 runs (100 atoms): 159 to 1,098 s each on 16 vCPUs (AMD EPYC).", "levels of the glass in our DFT code, once with HSE06 and twice with dielectric-dependent PBE0, 6 runs (100 atoms): 478 to 856 s each on 16 vCPUs (AMD EPYC, Intel Xeon).", "melt and quench of the film with PET-MAD, 16 runs (130 atoms): 857 to 2,210 s each on 4 vCPUs (AMD EPYC, Intel Xeon).", "relaxation of the sheet on the film with PET-MAD and D3, 16 runs (166 atoms): 291 to 896 s each on 4 vCPUs (AMD EPYC, Intel Xeon).", "r²SCAN+rVV10 relaxation of the stack in our DFT code, 16 runs (166 atoms): 149 to 264 s each on 16 vCPUs (AMD EPYC, Intel Xeon)."]}